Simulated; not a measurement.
{"formula": "V6GaSn", "space_group": "Amm2", "property": "altermagnetism and spin splitting", "method": {"name": "r²SCAN", "program": "dft", "known_error": "Its classing of a given order agreed with a second analysis for all 137 antiferromagnets in our tests, so it is as sure as the calculated order and structure."}, "notes": ["In the calculated order, spins are opposed in all of the V3–V3 pairs at 2.75 Å and in all of the V3–V4 pairs at 2.89 Å. An element's sites are numbered as they come in the structure. The real crystal's pattern can be another.", "The values leave out spin–orbit coupling.", "The remaining notes are on the crystal's structure and ground state.", "r²SCAN can give a metal moments that are too large, or that the real one lacks, and can choose the wrong order.", "r²SCAN's large moments on V made several metals' volumes over 5% too large in our tests."], "values": {"is_altermagnet": false, "largest_spin_moment_within_a_sphere_μB": 1.51, "best_other_order_less_best_altermagnet_meV_per_magnetic_atom": -37}, "structure": {"cell": {"a": 4.384, "b": 5.94, "c": 9.039}, "sites": [["V", "2a", 0, 0, 0], ["V", "2b", 0.5, 0, 0.262], ["V", "4d", 0, 0.2316, 0.2335], ["V", "4e", 0.5, 0.2515, 0.5253], ["Ga", "2a", 0, 0, 0.4819], ["Sn", "2b", 0.5, 0, 0.7784]], "relaxed_in": "r²SCAN", "starting_structure": "a calculated one from the Alexandria database"}, "ground_state": {"method": "r²SCAN", "program": "dft", "energy_above_hull_meV_per_atom": 30, "magnetic_order": "antiferromagnetic"}, "notes_on_the_results": {"notes": ["It isn't an altermagnet, since a translation takes one spin's atoms to the other's, which makes the two spins' bands the same at every k-point. Of the orders that were searched, the best altermagnet lies 37 meV per magnetic atom higher. That compares the best order of each sort on the structure and k-points of the search's rougher runs, and so leaves out what each gains by relaxing."]}}